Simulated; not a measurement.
{"formula": "ScN", "space_group": "Fm-3m", "property": "surface energy and band edges", "of": {"face": "(2 1 0)", "termination": "ScN, with ScN at 1.01 Å beneath it as cut"}, "method": {"name": "r²SCAN on a slab, with HSE06 for the band edges that are marked so", "program": "dft", "known_error": "In our tests on ten faces, ionisation energies were on average 0.4 eV off in HSE06 and 0.8 in r²SCAN, and up to 1.1 and 1.7 too low (MgO), and seven faces' affinities 0.3 and 0.4 eV off on average, and up to 0.9 and 1.2; the surface energy is untested."}, "notes": ["The cut breaks 26.5 Sc–N (2.25 Å) bonds per nm², for the two new faces together.", "The slab is bare and stoichiometric. A learned potential (PET-OMat) chose its cut and starting positions, from which r²SCAN relaxed it, with its middle held. A reconstruction may have been missed."], "caution": "The crystal's structure or ground state is in some doubt; see the notes after the results.", "values": {"surface_energy_J_per_m2": 2.12, "ionisation_energy_eV": 3.67, "electron_affinity_eV": 3.34, "ionisation_energy_hse06_eV": 4.03, "electron_affinity_hse06_eV": 3.11, "gap_at_face_eV": 0.33, "tensile_surface_stress_averaged_over_directions_N_per_m": 0.7, "outer_atoms_move_out_from_slab_middle_A": {"Sc": -0.11, "N": -0.09}}, "structure": {"cell": {"a": 4.498}, "sites": [["Sc", "4a", 0, 0, 0], ["N", "4b", 0.5, 0.5, 0.5]], "relaxed_in": "r²SCAN", "starting_structure": "a measured one from the Crystallography Open Database", "slab": {"atoms": 40, "thickness_A": 20.1, "surface_cell": {"a": 4.5, "b": 5.51, "gamma": 114.1}}}, "ground_state": {"method": "r²SCAN", "program": "dft", "energy_above_hull_meV_per_atom": 0, "magnetic_order": "none"}, "notes_on_the_results": {"notes": ["The remaining notes are on the crystal's structure and ground state.", "In r²SCAN, a gap as narrow as this crystal's is often half the real one, or less."]}, "run_times": {"this_property": ["The learned potential PET-OMat, screening and relaxations of candidate slabs, 3 runs (at most 128 atoms): from 19 s (1 face) to 50 s (7 faces) on 16 vCPUs (AMD EPYC), summing to 1.7 min.", "r²SCAN relaxation in a fixed cell (14 atoms, 49 k-points, cell with vacuum, 4 steps): 35 s on 4 vCPUs (Intel Xeon).", "r²SCAN relaxation in a fixed cell, 7 runs (cell with vacuum): from 6 s (20 atoms, 49 k-points, 2 steps) to 2.3 min (56 atoms, 20 k-points, 3 steps) on 16 vCPUs, summing to 5.3 min.", "r²SCAN single point, 11 runs: from 4 s (14 atoms, 36 k-points, cell with vacuum) to 25 s (40 atoms, 12 k-points, cell with vacuum) on 4 vCPUs, summing to 2.0 min.", "r²SCAN single point, 5 runs (cell with vacuum): from 14 s (30 atoms, 49 k-points) to 38 s (40 atoms, 49 k-points) on 16 vCPUs, summing to 2.2 min.", "r²SCAN single point with band energies, 4 runs (cell with vacuum): from 5 s (20 atoms, 81 k-points, bands at 28 k-points) to 2.0 min (56 atoms, 35 k-points, bands at 26 k-points) on 16 vCPUs, summing to 4.2 min.", "r²SCAN single point with band energies (2 atoms, 9×9×9 k-mesh, bands at 1 k-point): 2 s on 4 vCPUs (Intel Xeon).", "HSE06 single point with band energies (2 atoms, 9×9×9 k-mesh, bands at 1 k-point): 10 s on 16 vCPUs (AMD EPYC).", "HSE06 single point, 4 runs (cell with vacuum): from 26 s (14 atoms, 36 k-points) to 7.3 min (40 atoms, 12 k-points) on 16 vCPUs, summing to 15 min.", "Together these used 7.9 vCPU-hours.", "These runs were for 4 cuts of its faces together."]}}